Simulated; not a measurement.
{"material": "AlN with In on 8.33% of the cation sites, as a (0001) film at +2% biaxial strain", "series": ["AlN with 4 X on cation sites, in a cell of 48 formula units, as a film at +2% strain: the element X changes", "AlN with 4 In on cation sites, in a cell of 48 formula units, as a film: the strain changes", "AlN with n In on cation sites, in a cell of 48 formula units, as a film at +2% strain: the number n changes"], "method": "Plane-wave PAW DFT in our DFT code, with static nuclei, in a neutral periodic cell of 48 formula units, Al44In4N48. Structures were searched with the learned potential PET-MAD, which also proposed the steps, and relaxed on r²SCAN+rVV10's forces at the k-point (¼, ¼, ¼). Values in r²SCAN, PBEsol and LDA are each relaxed again in that functional, on its own lattice, and HSE06's are single points on the r²SCAN+rVV10 structures. Energies, gaps and charges are taken on four k-points that include Γ, after a search for lower electronic states, which also tries spin in the main method, and in the others if the gap is narrow. A gap is between the last filled and the first empty level there, a defect's included. The smooth cutoff is centred at 570 eV, or 510 eV in HSE06. The film is a bulk cell with no surfaces, whose plane is held at this strain from the same composition's stress-free wurtzite phase (positive is tensile). Its height is free. The cations are in one fixed quasi-random arrangement. Coordinations are Hoppe's effective ones, with their weighted bond lengths. The layered structure is the wurtzite's own cell, relaxed with each column's mean buckling held at zero, so it needn't be a minimum. Two cells' levels are lined up by the mean electrostatic potential at their N atoms. There is no vibrational, surface or interface energy.", "known_errors": ["The checks against measurements give mean differences, for r²SCAN+rVV10 unless another method is named. Our marks were set beforehand. A value's is in brackets, and changes between compositions or stresses have to be within 50% of their size, with 80% going the right way.", "The lattice constant a, against AlScN and GaScN films: 0.8% off on 13 values (mark 1%); the changes are 31% off; 9 of 9 go the right way. This met our marks.", "The ratio c/a, against AlScN, AlBN, GaScN and ZnMgO films: 0.9% off on 20 values (mark 1.5%); the changes are 33% off; 12 of 12 go the right way. This met our marks.", "The HSE06 gap, against AlScN, AlBN, AlYN and ZnMgO films: 12% off on 13 values (mark 10%); the changes are 39% off; 7 of 8 go the right way. This missed our marks.", "The dopant's share past which rock salt is lower than wurtzite, against where it first appears in films: 33% off on 4 values (mark 25%). This missed our marks. It's 49% against 35 to 40% in AlScN, 37% against 58% in ZnMgO, and 19% against 30% in AlCrN.", "Other dopants weren't checked, nor the effects of vacancies or strain.", "VASP's r²SCAN+rVV10 differs by 1% on 7 energies (of 339 meV per formula unit on average).", "In undoped crystals, on 33 energies (of 350 meV per formula unit on average), the differences from the RPA are 3% for r²SCAN+rVV10, 5% for r²SCAN, 9% for PBEsol, 6% for LDA and 4% for HSE06.", "A doped cell's stress-free phases are searched twice, the second time harder. So a lower form may remain.", "Another quasi-random arrangement of the dopants changed 36 energies between phases by 5% on average, and 27 meV per formula unit at most."], "energy_over_the_wurtzite_phase_meV_per_formula_unit": {"layered hexagonal (held flat)": {"r²SCAN+rVV10": 326.2, "r²SCAN": 332.9, "PBEsol": 294.2, "LDA": 300.0, "HSE06": 324.1, "methods_agree_on_the_sign": "yes"}}, "lowest_of_these": {"r²SCAN+rVV10": "wurtzite", "r²SCAN": "wurtzite", "PBEsol": "wurtzite", "LDA": "wurtzite", "HSE06": "wurtzite"}, "changes": {"from": "AlN with In on 8.33% of the cation sites, as a (0001) film at 0% biaxial strain", "the layered hexagonal (held flat) phase's energy over the wurtzite phase's, in meV per formula unit": {"r²SCAN+rVV10": -146.9, "r²SCAN": -143.7, "PBEsol": -142.4, "LDA": -149.1, "HSE06": -144.5, "methods_agree_on_the_sign": "yes"}, "the wurtzite phase's gap, in eV": {"r²SCAN+rVV10": -0.33, "r²SCAN": -0.33, "PBEsol": -0.32, "LDA": -0.32, "HSE06": -0.34, "methods_agree_on_the_sign": "yes"}, "the wurtzite phase's last filled and first empty levels, in eV": {"HSE06": [0.2, -0.14]}}, "phases": {"wurtzite": {"search": "PET-MAD relaxed 17 starts, of which 17 kept this phase, and r²SCAN+rVV10 refined 1.", "r²SCAN+rVV10": {"a_A": 3.201, "c_A": 4.975, "c_over_a": 1.554, "mean_u": 0.3869, "least_and_most_buckling_of_a_column_A": [0.45, 0.61], "volume_per_cation_site_A3": 22.08, "by_element": {"Al": {"coordination": 4.0, "bond_A": 1.914, "bader_charge_e": 2.5}, "In": {"coordination": 4.0, "bond_A": 2.127, "bader_charge_e": 1.56}, "N": {"coordination": 3.9, "bond_A": 1.922, "bader_charge_e": -2.42}}, "mean_stress_in_the_plane_GPa": 8.5}, "r²SCAN": {"a_A": 3.205, "c_A": 4.984}, "PBEsol": {"a_A": 3.209, "c_A": 4.983}, "LDA": {"a_A": 3.184, "c_A": 4.944}, "gap_eV": {"r²SCAN+rVV10": 3.68, "r²SCAN": 3.69, "PBEsol": 3.04, "LDA": 3.28, "HSE06": 4.45}}, "layered hexagonal (held flat)": {"r²SCAN+rVV10": {"a_A": 3.201, "c_A": 4.409, "c_over_a": 1.377, "mean_u": 0.5, "least_and_most_buckling_of_a_column_A": [0.0, 0.0], "volume_per_cation_site_A3": 19.56, "by_element": {"Al": {"coordination": 3.8, "bond_A": 1.869, "bader_charge_e": 2.52}, "In": {"coordination": 4.3, "bond_A": 2.087, "bader_charge_e": 1.65}, "N": {"coordination": 3.7, "bond_A": 1.878, "bader_charge_e": -2.45}}, "mean_stress_in_the_plane_GPa": -19.3}, "r²SCAN": {"a_A": 3.205, "c_A": 4.423}, "PBEsol": {"a_A": 3.209, "c_A": 4.416}, "LDA": {"a_A": 3.184, "c_A": 4.37}, "gap_eV": {"r²SCAN+rVV10": 3.39, "r²SCAN": 3.39, "PBEsol": 2.77, "LDA": 3.03, "HSE06": 4.13}, "last_filled_and_first_empty_levels'_shifts_from_the_wurtzite_phase_eV": {"HSE06": [1.07, 0.76]}}}, "r²SCAN+rVV10_structure_of_the_wurtzite_phase": {"cell_A": [[9.603, 0.0, 0.0], [0.0, 11.089, 0.0], [0.0, 0.0, 9.951]], "fractional_positions": {"Al": "0.9989 0.0016 0.0000; 0.1652 0.2501 0.9998; 0.0008 0.1665 0.2500; 0.1612 0.4155 0.2464; 0.9957 0.9997 0.5002; 0.1619 0.2511 0.5000; 0.9999 0.1667 0.7495; 0.1614 0.4171 0.7549; 0.9984 0.5006 0.0001; 0.1646 0.7497 0.0007; 0.0024 0.6670 0.2501; 0.1620 0.9161 0.2455; 0.9952 0.4988 0.5004; 0.1616 0.7521 0.5001; 0.0008 0.6660 0.7498; 0.1631 0.9164 0.7553; 0.3326 0.0003 0.0005; 0.5007 0.2472 0.0048; 0.3308 0.1696 0.2465; 0.5035 0.4111 0.2466; 0.5047 0.2463 0.4956; 0.3314 0.1641 0.7543; 0.3311 0.5013 0.0056; 0.4979 0.7516 0.9961; 0.3298 0.6731 0.2474; 0.5009 0.9191 0.2460; 0.5031 0.7525 0.5053; 0.3289 0.6717 0.7543; 0.5014 0.9172 0.7550; 0.6684 0.0003 0.9998; 0.8339 0.2492 0.9997; 0.6691 0.1644 0.2496; 0.8362 0.4121 0.2502; 0.6721 0.9982 0.4999; 0.8337 0.2487 0.4994; 0.6685 0.1619 0.7496; 0.8376 0.4155 0.7508; 0.6695 0.4975 0.0011; 0.8373 0.7522 0.9964; 0.8370 0.9198 0.2495; 0.6750 0.4987 0.5020; 0.8357 0.7509 0.5046; 0.6704 0.6692 0.7505; 0.8351 0.9175 0.7506", "In": "0.3323 0.9999 0.4967; 0.5001 0.4140 0.7503; 0.3311 0.5017 0.4908; 0.6671 0.6681 0.2477", "N": "0.9998 0.0034 0.1908; 0.1645 0.2503 0.1901; 0.9990 0.1646 0.4433; 0.1466 0.4096 0.4353; 0.0003 0.0010 0.6932; 0.1669 0.2506 0.6941; 0.9999 0.1669 0.9413; 0.1652 0.4168 0.9471; 0.9974 0.5013 0.1912; 0.1642 0.7500 0.1908; 0.9984 0.6645 0.4437; 0.1475 0.9108 0.4353; 0.9997 0.4996 0.6931; 0.1642 0.7529 0.6932; 0.0008 0.6657 0.9408; 0.1645 0.9164 0.9470; 0.3311 0.0017 0.1953; 0.5011 0.2449 0.1945; 0.3313 0.1844 0.4358; 0.5193 0.4097 0.4398; 0.3311 0.9974 0.7119; 0.4997 0.2306 0.6861; 0.3330 0.1679 0.9460; 0.4987 0.4156 0.9642; 0.3325 0.5012 0.2005; 0.4849 0.7591 0.1838; 0.3337 0.6878 0.4375; 0.5182 0.9106 0.4364; 0.3156 0.5094 0.7044; 0.4990 0.7509 0.6982; 0.3313 0.6675 0.9453; 0.5013 0.9186 0.9452; 0.6691 0.9996 0.1909; 0.8352 0.2474 0.1923; 0.6702 0.1628 0.4414; 0.8345 0.4140 0.4421; 0.6683 0.9969 0.6929; 0.8329 0.2491 0.6924; 0.6670 0.1667 0.9424; 0.8346 0.4149 0.9420; 0.6706 0.4842 0.1890; 0.8508 0.7594 0.1862; 0.6684 0.6661 0.4620; 0.8342 0.9151 0.4425; 0.6837 0.5066 0.6917; 0.8367 0.7525 0.6963; 0.6677 0.6665 0.9455; 0.8340 0.9184 0.9414"}}, "run_times": ["one phase's search with PET-MAD, and its r²SCAN+rVV10 relaxations in our DFT code (96 atoms): 124 s on 4 vCPUs (AMD EPYC).", "one phase's search with PET-MAD, and its r²SCAN+rVV10 relaxations in our DFT code (96 atoms): 125 s on 8 vCPUs (AMD EPYC).", "one phase's r²SCAN+rVV10 relaxations in our DFT code as a clamped film, with starts and steps from PET-MAD (96 atoms): 132 s on 8 vCPUs (AMD EPYC).", "one route's r²SCAN+rVV10 relaxations and elastic bands in our DFT code, with starts and steps from PET-MAD (96 atoms): 756 s on 8 vCPUs (Intel Xeon).", "r²SCAN+rVV10 single points in our DFT code, with a search for lower electronic states and Bader charges (96 atoms): 497 s on 8 vCPUs (Intel Xeon).", "the phases, bands and saddle relaxed again in r²SCAN, in our DFT code, with steps from PET-MAD (96 atoms): 365 s on 8 vCPUs (AMD EPYC).", "r²SCAN single points in our DFT code, with a search for lower electronic states (96 atoms): 74 s on 8 vCPUs (Intel Xeon).", "the phases, bands and saddle relaxed again in PBEsol, in our DFT code, with steps from PET-MAD (96 atoms): 481 s on 8 vCPUs (Intel Xeon).", "PBEsol single points in our DFT code, with a search for lower electronic states (96 atoms): 59 s on 8 vCPUs (Intel Xeon).", "the phases, bands and saddle relaxed again in LDA, in our DFT code, with steps from PET-MAD (96 atoms): 262 s on 8 vCPUs (AMD EPYC).", "LDA single points in our DFT code, with a search for lower electronic states (96 atoms): 33 s on 8 vCPUs (AMD EPYC).", "HSE06 single points in our DFT code, with a search for lower electronic states (96 atoms): 497 s on 16 vCPUs (Intel Xeon)."]}